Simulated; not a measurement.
{"formula": "Sr2PuCl8", "space_group": "C2/m", "property": "relaxed structure and formation energy", "method": {"name": "r²SCAN+rVV10", "program": "dft", "known_error": "On compounds of Pa to Cm in our tests, with or without rVV10, it missed over 50 measured formation enthalpies by 0.07 to 0.08 eV per atom and 147 volumes by 2.2% on average."}, "notes": ["A learned potential took the relaxation's first steps, and DFT finished it. No distortion of lower symmetry was looked for, except any that an order of spins or orbitals brings, so the crystal may be unstable against one.", "The values with spin–orbit coupling rest on a further run, with no atom moved and the spins started along c. All the others leave it out. With Pa to Cm we haven't tested the coupling's effect on the formation energy against measurement, and it can differ much between functionals and between programs.", "The hull is built from a list of measured and predicted phases of these elements, in the same method. Most of those were relaxed by a learned potential and then loosely by DFT, which in a few left the potential's cell as it was.", "In our tests the cohesive energies of Th to Cm missed by up to 1 eV per atom.", "The density takes Pu's mass number as 244.", "A label such as Cl1 counts that element's sites, in the structure's order.", "Our list of phases has no other structure of this formula, so none was compared.", "A partly filled 5f shell has several states in r²SCAN, and a calculation can end in one that is up to 0.1 eV per atom above the lowest, with another gap and another ranking of the magnetic orders.", "The moments on plutonium are the spins alone, without the orbital moment, which opposes the spin and is usually as large or larger. The real moments on plutonium, and their order, may be quite different, or they may vanish.", "Plutonium has no stable isotope, so this crystal is radioactive.", "r²SCAN+rVV10 can choose the wrong magnetic order, or give one to a crystal that really has none."], "caution": "Some of these results are doubtful; see the notes after them.", "structure": {"cell": {"a": 12.321, "b": 9.312, "c": 5.872, "beta": 109.11}, "sites": [["Sr", "4i", 0.346, 0, 0.6293], ["Pu", "2a", 0, 0, 0], ["Cl", "4i", 0.1269, 0, 0.735], ["Cl", "4i", 0.4088, 0, 0.1871], ["Cl", "8j", 0.1495, 0.1884, 0.2531]], "relaxed_in": "r²SCAN+rVV10", "before_relaxation": {"source": "a calculated one from the Alexandria database", "space_group": "C2/m", "cell": {"a": 12.461, "b": 9.58, "c": 5.988, "beta": 109.65}, "sites": [["Sr", "4i", 0.3469, 0, 0.6329], ["Pu", "2a", 0, 0, 0], ["Cl", "4i", 0.1268, 0, 0.7461], ["Cl", "4i", 0.4094, 0, 0.1909], ["Cl", "8j", 0.1412, 0.188, 0.263]]}}, "values": {"formation_energy_eV_per_atom": -2.526, "energy_above_hull_meV_per_atom": 51, "cohesive_energy_eV_per_atom": 4.17, "band_gap_eV": 1.03, "gap_is_direct": false, "least_direct_gap_eV": 1.09, "density_g_per_cm3": 3.67, "volume_Å3_per_atom": 28.94, "magnetic_order": "ferromagnetic", "kind_of_order_is_decided_in_this_method": false, "net_moment_μB_per_formula_unit": 4.0, "formation_energy_with_spin_orbit_eV_per_atom": -2.535, "band_gap_with_spin_orbit_eV": 0.95, "dimensions_of_bonding": 3, "is_polar": false, "nearest_neighbours_Å": {"Pu–Cl": 2.54, "Sr–Cl": 2.85}, "neighbours": {"Sr": "8 Cl at 2.85 to 3.21 Å [distorted SrCl₈ triangular dodecahedron]", "Pu": "6 Cl (2 at 2.54 and 4 at 2.62 Å) [PuCl₆ octahedron, angles 84 to 96°]", "Cl1": "1 Pu at 2.54 Å and 1 Sr at 2.96 Å", "Cl2": "3 Sr (1 at 2.85, 1 at 2.94 and 1 at 3.11 Å)", "Cl3": "1 Pu at 2.62 Å and 2 Sr at 2.98 and 3.21 Å"}, "lowest_mixture_of_other_formulas": [{"formula": "SrCl2", "space_group": "Pnma", "share_of_atoms": 0.545, "formation_energy_eV_per_atom": -2.932, "structure_is_by_analogy": true}, {"formula": "PuCl4", "space_group": "C2/c", "share_of_atoms": 0.455, "formation_energy_eV_per_atom": -2.151, "structure_is_by_analogy": true}], "energy_above_that_mixture_meV_per_atom": 51}, "notes_on_the_results": {"notes": ["The lowest orders that were compared lie within 1 meV per magnetic atom of each other, so in this method the crystal would order only below about 10 K, if at all, unless other pairs of spins couple more strongly.", "Through its 8 Cl, Sr shares edges with 4 Sr and 1 Pu, and corners with 2 Sr and 3 Pu. Through its 6 Cl, Pu shares edges with 2 Sr, and corners with 6 Sr.", "The formation energy is relative to fcc Sr (ferromagnetic in r²SCAN+rVV10, unlike the real metal; the moments lower that metal by about 8 meV per Sr atom), distorted δ-Pu (not its usual form, antiferromagnetic in r²SCAN+rVV10, unlike the real metal) and Cl₂ molecules.", "The SrCl₂ in the mixture lies 9 meV per atom below a measured form, which is in space group Fm-3m (COD 1541509).", "The magnetic order is undecided, since the lowest states are too close to rank with confidence.", "The gap depends on the order: in r²SCAN+rVV10 and on the same k-points, another state, with opposed spins and no net moment, has a gap that is 0.11 eV wider.", "The band gap is indirect, from Γ to the zone-boundary point k = (1, 0, 0). Both edges of the gap belong to the majority spin. The least direct gap within one spin lies at Γ. r²SCAN puts the filled 5f levels of plutonium too high and the empty ones too low, so the real gap may be much wider than r²SCAN's, as it was by 1.5 to 2 eV in our tests of three dioxides. Here k is in the reciprocal axes of the conventional cell."]}, "run_times": {"relaxation_and_ground_state": ["The learned potential PET-OMat, first guess at the structure, which DFT may not use (11 atoms): 7 s on 4 vCPUs (Intel Xeon).", "r²SCAN+rVV10 single point, 6 runs (11 atoms, spin-polarised): from 44 s (30 k-points, light settings) to 2.2 min (32 k-points) on 4 vCPUs (Intel Xeon), summing to 6.5 min.", "r²SCAN+rVV10 single point, 8 runs (spin-polarised): from 37 s (22 atoms, 15 k-points, light settings) to 94 s (22 atoms, 60 k-points) on 16 vCPUs (Intel Xeon), summing to 7.5 min.", "r²SCAN+rVV10 relaxation (11 atoms, 32 k-points, spin-polarised, 9 steps): 2.5 min on 16 vCPUs (Intel Xeon).", "r²SCAN+rVV10 single point with band energies, 3 runs (11 atoms, spin-polarised): from 41 s (24 k-points, bands at 19 k-points) to 77 s (120 k-points, bands at 89 k-points) on 16 vCPUs (Intel Xeon), summing to 3.0 min.", "r²SCAN+rVV10+SOC single point with band energies (11 atoms, 24 k-points, bands at 19 k-points): 5.5 min on 16 vCPUs (AMD EPYC).", "Together these used 5.4 vCPU-hours."]}}